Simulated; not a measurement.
{"formula": "AgNbWO6", "space_group": "P-31c", "property": "electronic permittivity and Born charges", "method": {"name": "HSE06 perturbation theory, with the ions held, on the structure from r²SCAN", "program": "dft", "known_error": "In our tests of HSE06 on 19 crystals without moments, the electronic permittivity was typically 2% from the measured one, and at worst 35% too low."}, "notes": ["The indices and the reflectance, at normal incidence, hold well below the gap and above the vibrations, and the polarisability is by Clausius and Mossotti's relation. A single permittivity is a mean over directions, and the single index and the reflectance follow from the mean electronic permittivity. The principal indices are listed lowest first, and the birefringence is their spread.", "Tensors have x along a and y in the plane of a and b, and a Born tensor is that of the atom at its site's listed position, with a row for each direction of the field.", "The values leave out spin–orbit coupling.", "The remaining notes are on the crystal's structure and ground state.", "r²SCAN puts Cu's and Ag's filled d levels too high, so such a compound's gap is typically 0.8 to 1.5 eV too narrow, and can close.", "With spin–orbit coupling a gap in r²SCAN is usually too narrow, so it needn't be nearer the real one than the gap without."], "caution": "Some of these results are doubtful; see the notes after them.", "structure": {"cell": {"a": 5.236, "c": 9.983}, "sites": [["Ag", "2b", 0, 0, 0], ["Nb", "2c", "1/3", "2/3", 0.25], ["W", "2d", "2/3", "1/3", 0.25], ["O", "12i", 0.0094, 0.3857, 0.6424]], "relaxed_in": "r²SCAN", "starting_structure": "a calculated one from the Alexandria database"}, "values": {"electronic_permittivity": 5.0, "refractive_index": 2.24, "principal_refractive_indices": [1.985, 2.353, 2.353], "birefringence": 0.367, "reflectance_below_the_gap": 0.146, "electronic_polarisability_Å3_per_formula_unit": 16.2, "electronic_permittivity_tensor": [[5.53, 0, 0], [0, 5.53, 0], [0, 0, 3.94]], "born_charges_e": [{"site": "Ag", "mean": 1.42, "tensor": [[1.37, -0.04, 0], [0.04, 1.37, 0], [0, 0, 1.53]]}, {"site": "Nb", "mean": 6.46, "tensor": [[8.06, 0, 0], [0, 8.06, 0], [0, 0, 3.26]]}, {"site": "W", "mean": 7.44, "tensor": [[8.93, 0, 0], [0, 8.93, 0], [0, 0, 4.46]]}, {"site": "O", "mean": -2.55, "tensor": [[-3.78, -1.42, 0.19], [-1.44, -2.34, -0.68], [0.08, -0.53, -1.54]]}]}, "ground_state": {"method": "r²SCAN", "program": "dft", "energy_above_hull_meV_per_atom": 64, "magnetic_order": "none"}, "notes_on_the_results": {"notes": ["The structure's stability wasn't tested in HSE06. In r²SCAN a vibration at Γ is imaginary, at 117i cm⁻¹."]}, "run_times": {"this_property": ["HSE06 single point (18 atoms, 32 k-points): 18 s on 16 vCPUs (Intel Xeon).", "HSE06 DFPT permittivity and Born charges with their ground state (18 atoms, 32 k-points, further k-points of its own for the field's response): 1.8 min on 16 vCPUs (Intel Xeon).", "Together these used 33 vCPU-minutes."]}}